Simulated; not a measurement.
{"formula": "BaNiO3", "space_group": "P6_3/mmc", "property": "point defect", "of": {"defect": "Ba on Ni's site"}, "method": {"name": "r²SCAN supercell at one k-point, searched from several starting structures in PBEsol, relaxed in VASP, given its energies by single points in our DFT code, corrected for its size, and set against HSE06's band edges", "program": "VASP 6.6.1 for the supercells' structures, with our DFT code for their energies, our DFT code for the band edges and the permittivity, our DFT code for the search for higher spins, and pydefect 0.10.1 for the correction", "known_error": "This sort of defect wasn't checked systematically, but donors' levels deeper than 0.1 eV were 0.4 eV from measured ones on average, and anion vacancies' 0.6 eV; formation energies were 0.5 eV off for Schottky and Frenkel pairs, nearly all in halides, and a like calculation of neutral oxygen vacancies was 0.8 eV off. All those tests but the oxygen vacancies' had VASP's energies for the supercells, and not our DFT code's. For those energies the cells weren't relaxed again in our DFT code, which would usually change the energies only slightly."}, "notes": ["Charges from +2 to −2 were calculated, in a supercell of 60 atoms whose images lie 9.6 Å apart. There, at one mean-value k-point, away from Γ, VASP relaxed 20 defect structures with PBEsol, and then, with r²SCAN, the best at each charge that the defect held. A relaxation stops, often at its first step in the second functional, once it is predicted to gain under 4 meV more in the first or 8 meV in the second, and that gain is counted. One that runs out of steps may have up to 50 meV left. The size correction (after Kumagai and Oba) uses a static permittivity of 12 to 103 by axis.", "The remaining notes are on the crystal's structure and ground state.", "The gap in r²SCAN is typically 20 to 30% too narrow, by our tests."], "caution": "Some of these results are doubtful; see the notes after them.", "structure": {"cell": {"a": 5.65, "c": 4.779}, "sites": [["Ba", "2c", "1/3", "2/3", 0.25], ["Ni", "2a", 0, 0, 0], ["O", "6h", 0.8533, 0.7066, 0.25]], "relaxed_in": "r²SCAN", "starting_structure": "a calculated one from the Materials Project"}, "values": {"host_band_gap_eV": 3.25, "stable_charges": null, "transition_levels": [{"charges": "+2/+1", "above_valence_band_eV": null, "below_conduction_band_eV": null}, {"charges": "+1/0", "above_valence_band_eV": null, "below_conduction_band_eV": null}, {"charges": "0/-1", "above_valence_band_eV": 1.94, "below_conduction_band_eV": 1.31}, {"charges": "-1/-2", "above_valence_band_eV": 2.6, "below_conduction_band_eV": 0.65}], "formation_energy_with_fermi_level_at_valence_band_top_eV": {"+2": 3.53, "+1": null, "0": 6.35, "-1": 8.29, "-2": 10.89}, "formation_energy_with_fermi_level_in_mid_gap_eV": null, "growth_for_these_energies": {"favours_the_defect": "most", "chemical_potentials_from_elements_at_0_K_eV": {"Ba": -4.42, "Ni": -2.07}, "in_equilibrium_with": ["O₂ gas at 1000 K and 1 bar", "solid BaO from the Materials Project"]}, "opposite_growth": {"chemical_potentials_from_elements_at_0_K_eV": {"Ba": -5.25, "Ni": -1.24}, "in_equilibrium_with": ["O₂ gas at 1000 K and 1 bar", "solid NiO from the Materials Project"], "adds_to_formation_energy_eV": 1.67}, "unpaired_electrons": {"+2": 2, "+1": null, "0": null, "-1": 1, "-2": 0}}, "ground_state": {"method": "r²SCAN", "program": "our DFT code", "energy_above_hull_meV_per_atom": 0, "magnetic_order": "none"}, "notes_on_the_results": {"notes": ["Aligned by the mean electrostatic potential, HSE06's valence-band top lies 1.19 eV below r²SCAN's, and its conduction-band bottom 0.45 eV above r²SCAN's, whose gap is 1.61 eV with the supercell's settings. Unless it is said below, a deep level stays put while those edges move, so its depth changes by that edge's shift.", "The formation energies and levels are from single points in our DFT code with r²SCAN, at the same k-point, on the structures that VASP relaxed: the perfect cell's and the defect's at charges of +2, +1, 0, −1 and −2. The elements' energies are our DFT code's too, as the chemical potentials are. The structures, the spins, the orbitals that decide which states count and the relaxation that follows a capture are VASP's. So are r²SCAN's own gap and band edges above, and the energy by which the perfect crystal traps a carrier, which therefore compares only roughly with the energies here.", "At a charge of −2, it has 6 O at 2.32 to 2.62 Å and 2 Ni at 2.63 Å, where Ni had 6 O at 1.87 Å and 2 Ni at 2.39 Å, and lies 0.7 Å off the site, and 2 O atoms have moved 0.8 Å away from the defect's site. At a charge of −1, with one unpaired electron and 66% of the atoms' spin on one Ni, it has 5 O at 2.37 to 2.76 Å and 1 Ni at 2.61 Å, where Ni had 6 O at 1.87 Å and 1 Ni at 2.39 Å (of which 1 O is now 3.08 Å away), and lies 1.4 Å off the site, and one O atom has moved 2.9 Å off its site, and two O have formed a bond of 1.43 Å. At a charge of 0, it has 5 O at 2.37 to 2.89 Å and 1 Ni at 2.67 Å, where Ni had 6 O at 1.87 Å and 1 Ni at 2.39 Å (of which 1 O is now 3.30 Å away), and lies 1.5 Å off the site, and one O atom has moved 2.9 Å off its site, and two O have formed a bond of 1.41 Å. At a charge of +1, with one unpaired electron and 45% of the atoms' spin on one O, it has 6 O at 2.41 to 2.92 Å and 1 Ni at 2.72 Å, where Ni had 6 O at 1.87 Å and 1 Ni at 2.39 Å (of which 1 O is now 3.36 Å away), and lies 1.7 Å off the site, and one O atom has moved 2.8 Å off its site, and two O have formed a bond of 1.39 Å. At a charge of +2, with two unpaired electrons and 72% of the atoms' spin on one Ni and one O, it has 6 O at 2.48 to 2.79 Å and 1 Ni at 2.80 Å, where Ni had 6 O at 1.87 Å and 1 Ni at 2.39 Å (of which 2 O are now 3.04 to 3.82 Å away), and lies 1.9 Å off the site, and one O atom has moved 2.2 Å off its site, and two O have formed a bond of 1.44 Å.", "Where a closed shell's last filled and first empty orbitals lay close in energy and were at least partly localised, our DFT code relaxed it in r²SCAN both without spin and as a triplet. For the charge of +2, where they lay 0.89 eV apart, the triplet was then relaxed in VASP too, and there it lies 0.53 eV lower than the closed shell, and so takes its place. For the charge of 0, where they lay 0.60 eV apart, the triplet was then relaxed in VASP too, and there it lies 0.06 eV higher than the closed shell. So the spin at 0 is unsure in r²SCAN. No state with opposed spins and no net moment was sought.", "The following capture's numbers are only for information, and aren't settled, since the energy of one of its two charges isn't. At a charge of 0 the defect can capture a hole from the valence-band top, which frees 1.63 eV. The energy that the atoms then give to phonons is uncertain, since before they move the captured carrier may lie partly in a band, so it isn't given, and nor is what follows from it. Any error in HSE06's gap passes into these energies.", "The spin isn't settled, since with three unpaired electrons the charge of +1 lies only about 0.06 eV higher than with one; and with two unpaired electrons the charge of 0 lies only about 0.06 eV higher than with none.", "This method gives each carrier all of its band edge's move from r²SCAN to HSE06, or none of it, though a carrier may really take a part. Carriers that several atoms near the defect share are given none, which may leave the calculated state too low at a charge of +1. So the energy at a charge of +1 turns on that, and isn't settled. That leaves the list of stable charges and the levels (+2/+1) and (+1/0) unsettled.", "These numbers aren't settled, and are only for information. The charges that came out stable are +2, +1, 0, −1 and −2. With the Fermi level at the valence-band top, the formation energy came out at 4.72 eV at a charge of +1. Counted from the valence-band top, the runs put the level (+2/+1) at 1.19 eV and the level (+1/0) at 1.63 eV. In mid-gap the formation energy came out at 6.34 eV.", "O₂ is taken as no richer than at 1000 K and 1 bar, and all else is at 0 K. The supercell's shape and volume were held, and the strain around this Ba reaches its images, so the formation energies may be too high or too low.", "By this method, the last electron at a charge of −2 is bound hardly more deeply, if at all, than one that traps itself in the perfect crystal, which gains 0.63 eV with its self-interaction avoided. So it may belong or pass to the host, and that charge may not be stable. Each charge's spin was chosen at a k-point that splits degenerate levels, and in PBEsol unless another came close there or a triplet was run as above, so a higher one may be the true one. This Ba has no valence electron left to give once the defect's charge is −2, so at 0 the further holes are on the host's atoms. Only the nearest neighbours are listed, so longer bonds may be left out. The host's Ni may turn high-spin beside a defect, which wasn't sought, so lower states may have been missed. In such a compound of Ni, HSE06's gap may be too wide as well as too narrow, and the levels' depths err with it. The edges' error also passes into the formation energies of charged states, and of those with a shallow or localised carrier.", "The remaining notes are on the crystal's structure and ground state.", "The crystal's relaxation began in space group P6_3mc with 10 atoms in the primitive cell, and ended within 0.03 Å of the higher symmetry of space group P6_3/mmc."]}, "run_times": {"this_property": ["Our DFT code, r²SCAN single point, 7 runs: from 7 s (10 atoms, 80 k-points) to 2.0 min (60 atoms, 1 k-point, spin-polarised, charged cell) on 4 vCPUs, summing to 5.6 min.", "Our DFT code, HSE06 single point with band energies (10 atoms, 80 k-points, bands at 2 k-points): 26 s on 16 vCPUs (AMD EPYC).", "Our DFT code, r²SCAN single point with band energies (10 atoms, 150 k-points, bands at 4 k-points): 11 s on 4 vCPUs (AMD EPYC).", "Our DFT code, r²SCAN DFPT Γ-point phonons, permittivity and Born charges with their ground state (10 atoms, 150 k-points, further k-points of its own for the field's response): 18 s on 16 vCPUs (AMD EPYC).", "Our DFT code, r²SCAN DFPT Γ-point phonons with their ground state (10 atoms, 576 k-points): 32 s on 16 vCPUs (AMD EPYC).", "pydefect, finite-size charge corrections, 24 runs: 2 to 4 s each on 4 vCPUs, summing to 55 s.", "Our DFT code, r²SCAN relaxation of a supercell's atoms, to compare its spins, 4 runs (60 atoms, 1 k-point): from 37 s (3 steps) to 14 min (spin-polarised, 19 steps) on 4 vCPUs (Intel Xeon), summing to 20 min.", "Its runs, timed or not, include those on the perfect crystal, and any on an element, but not those behind its hull of competing phases."]}}